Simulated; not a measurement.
{"formula": "YScBiSe", "space_group": "R3m", "property": "electric field gradients and quadrupole couplings", "method": {"name": "r²SCAN+rVV10", "program": "dft", "known_error": "In our tests on 74 crystals, none a known magnet or with a U, 83 quadrupole couplings lay typically 10% from the measured ones, but small ones can be far off, and in four salts with nearly degenerate d orbitals Fe's Mössbauer splittings were mostly 1.6 to 3 times too large."}, "notes": ["The gradients are for atoms at rest. Vzz is the tensor's principal value of largest size. A coupling is the size of eQVzz/h, for the isotope's tabulated quadrupole moment Q (Stone, IAEA, INDC(NDS)-0833, 2021, and for Bi arXiv:2503.19488). The gradients are calculated with harder PAW data than usual, which can change the gradients at elements other than Bi by about a tenth.", "Spin–orbit coupling is left out, which can move the gradients at and beside Bi. In our tests it moved some heavy elements' by next to nothing, and Bi's in Bi₂Se₃ by over half.", "The gradients are those of the magnetic state, whose order, uneven filling of the orbitals or slight distortion can give a site a gradient or an asymmetry that the structure's symmetry forbids. Where it makes a site's atoms differ, the largest is given. An NQR line leaves out the hyperfine field of that order, which would split it."], "caution": "Some of these results are doubtful; see the notes after them.", "structure": {"cell": {"a": 4.064, "c": 21.338}, "sites": [["Y", "3a", 0, 0, 0], ["Sc", "3a", 0, 0, 0.1821], ["Bi", "3a", 0, 0, 0.7634], ["Se", "3a", 0, 0, 0.5832]], "relaxed_in": "r²SCAN+rVV10", "starting_structure": "a calculated one from the Alexandria database"}, "values": {"sites": {"Y": {"Vzz_1e21_V_per_m2": -1.62, "asymmetry": 0.0}, "Sc": {"Vzz_1e21_V_per_m2": -0.72, "asymmetry": 0.0, "isotope": "45Sc", "quadrupole_coupling_size_MHz": 3.81, "highest_NQR_line_MHz": 0.815}, "Bi": {"Vzz_1e21_V_per_m2": -3.2, "asymmetry": 0.0, "Vzz_axis": "along c", "isotope": "209Bi", "quadrupole_coupling_size_MHz": 32.6, "highest_NQR_line_MHz": 5.44}, "Se": {"Vzz_1e21_V_per_m2": -2.88, "asymmetry": 0.0}}}, "ground_state": {"method": "r²SCAN+rVV10", "program": "dft", "energy_above_hull_meV_per_atom": 114, "magnetic_order": "ferromagnetic", "kind_of_order_is_decided_in_this_method": false}, "notes_on_the_results": {"notes": ["By Löwdin's projections, Bi's p orbital along the axis of Vzz holds 1.34 electrons, and the two across it 1.29 each on average. These counts move charge from anions to cations, so they compare only between sites with like neighbours, and to about 0.03 electron. In our tests an imbalance of under 0.2 electron followed the gradient poorly.", "At Y, Sc and Se, a coarser mesh of k-points may change the gradient by up to a quarter, or by 0.04 × 10²¹ V/m² where it is small.", "The remaining notes are on the crystal's structure and ground state.", "The magnetic order is undecided, since a rougher run with opposed spins, which are slight within the atomic spheres, ended near or below parallel spins and wasn't followed up. DFT often gives a metal weak moments that the real one lacks, so this one's may not be real."]}, "run_times": {"this_property": ["r²SCAN+rVV10 single point with electric field gradients, 2 runs (4 atoms, spin-polarised, 800 eV cutoff): 3.1 min (4,000 k-points) and 10 min (10,976 k-points) on 16 vCPUs (Intel Xeon).", "r²SCAN+rVV10 single point (4 atoms, 2,048 k-points, spin-polarised): 79 s on 16 vCPUs (Intel Xeon).", "Together these used 3.9 vCPU-hours."]}}